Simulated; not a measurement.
{"formula": "Ba4CaMo3O12", "space_group": "Immm", "property": "Bader charges", "method": {"name": "r²SCAN+U (U = 2.7 eV on Mo), with Bader's analysis of the density", "program": "our DFT code", "known_error": "In our tests on over 100 crystals, our DFT code's and VASP's mean charges of an element differed by 0.01 e in the median, and by about 0.3 e at most, in perchlorates, where our DFT code's match a calculation with all the electrons."}, "notes": ["Sites are numbered by element in the order of the structure's list, and are given only where an element's atoms differ by 0.05 e or more.", "A Bader charge is not an oxidation state: in a salt it's usually smaller, and in an alloy it also counts how the atoms share the space.", "Our own script averages the atoms' charges, and gives any maximum of the density on a bond between two like atoms of a non-metal or metalloid to those atoms.", "The remaining notes are on the crystal's structure and ground state.", "The gap in r²SCAN+U may be too narrow, but a U on Mo or W can also open a gap in a crystal that is really a metal.", "r²SCAN+U can choose the wrong magnetic order, or give one to a crystal that really has none.", "With a U, an order of the d orbitals can distort a crystal far more than it really does."], "structure": {"cell": {"a": 8.214, "b": 8.302, "c": 8.314}, "sites": [["Ba", "8k", 0.25, 0.25, 0.25], ["Ca", "2a", 0, 0, 0], ["Mo", "2b", 0, 0.5, 0.5], ["Mo", "2c", 0.5, 0.5, 0], ["Mo", "2d", 0.5, 0, 0.5], ["O", "4e", 0.2728, 0, 0], ["O", "4f", 0.2485, 0.5, 0], ["O", "4g", 0, 0.2742, 0], ["O", "4h", 0, 0.2563, 0.5], ["O", "4i", 0, 0, 0.2649], ["O", "4j", 0.5, 0, 0.2513]], "relaxed_in": "r²SCAN+U (U = 2.7 eV on Mo)", "starting_structure": "a calculated one from the Alexandria database"}, "values": {"mean_charges_e": {"Ba": 1.59, "Ca": 1.54, "Mo": 2.53, "O": -1.29}, "charges_of_unlike_sites_e": {"Mo1": 2.61, "Mo2": 2.35, "Mo3": 2.61, "O1": -1.26, "O2": -1.3, "O3": -1.26, "O4": -1.3, "O5": -1.34, "O6": -1.3}, "mean_basin_volumes_Å3": {"Ba": 22.0, "Ca": 10.4, "Mo": 9.7, "O": 13.0}}, "ground_state": {"method": "r²SCAN+U", "program": "our DFT code", "energy_above_hull_meV_per_atom": 18, "magnetic_order": "antiferromagnetic"}, "notes_on_the_results": {"notes": ["The remaining notes are on the crystal's structure and ground state.", "The crystal's structure is within 0.1 Å of space group I4/mmm.", "The crystal's relaxation began in space group Im-3m with 20 atoms in the primitive cell, and didn't keep that symmetry."]}, "run_times": {"this_property": ["Our DFT code, r²SCAN+U single point with Bader charges (40 atoms, 96 k-points, spin-polarised): 65 s on 16 vCPUs (AMD EPYC)."]}}